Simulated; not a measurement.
{"formula": "YZr3F15", "space_group": "P-1", "property": "band gap", "method": {"name": "HSE06, without phonons or spin–orbit coupling, but for the values that name the coupling", "program": "dft"}, "notes": ["Whether the gap is direct is left open, since the calculated cell is nearly 2 copies of a smaller one, whose bands it folds together."], "structure": {"cell": {"a": 8.091, "b": 8.089, "c": 16.194, "alpha": 100.18, "beta": 100.1, "gamma": 100.06}, "sites": [["Y", "2i", 0.1769, 0.3241, 0.1257], ["Y", "2i", 0.2514, 0.819, 0.5881], ["Zr", "2i", 0.1751, 0.32, 0.6259], ["Zr", "2i", 0.2484, 0.2467, 0.8747], ["Zr", "2i", 0.2491, 0.2543, 0.3767], ["Zr", "2i", 0.2519, 0.825, 0.0874], ["Zr", "2i", 0.3237, 0.7548, 0.3375], ["Zr", "2i", 0.324, 0.7464, 0.8389], ["F", "2i", 0.0057, 0.7719, 0.6406], ["F", "2i", 0.0063, 0.7744, 0.1392], ["F", "2i", 0.0318, 0.7483, 0.4759], ["F", "2i", 0.046, 0.7539, 0.9853], ["F", "2i", 0.0528, 0.6896, 0.3237], ["F", "2i", 0.0647, 0.6798, 0.8237], ["F", "2i", 0.1503, 0.0609, 0.5933], ["F", "2i", 0.1519, 0.0398, 0.092], ["F", "2i", 0.1808, 0.536, 0.5769], ["F", "2i", 0.1886, 0.5654, 0.0748], ["F", "2i", 0.2216, 0.9946, 0.3601], ["F", "2i", 0.2262, 0.2222, 0.2497], ["F", "2i", 0.2243, 0.2197, 0.7462], ["F", "2i", 0.2224, 0.9901, 0.8638], ["F", "2i", 0.2474, 0.529, 0.7323], ["F", "2i", 0.2571, 0.5494, 0.2367], ["F", "2i", 0.2774, 0.5043, 0.8894], ["F", "2i", 0.2738, 0.5121, 0.3891], ["F", "2i", 0.2758, 0.272, 0.5047], ["F", "2i", 0.2833, 0.2747, 0.0016], ["F", "2i", 0.3118, 0.8525, 0.2211], ["F", "2i", 0.3252, 0.843, 0.7323], ["F", "2i", 0.355, 0.82, 0.4672], ["F", "2i", 0.351, 0.8125, 0.9738], ["F", "2i", 0.4459, 0.3445, 0.6568], ["F", "2i", 0.4622, 0.3518, 0.1613], ["F", "2i", 0.464, 0.0371, 0.1195], ["F", "2i", 0.4737, 0.0416, 0.6341], ["F", "2i", 0.4946, 0.7291, 0.1145], ["F", "2i", 0.496, 0.7112, 0.6082]], "relaxed_in": "r²SCAN", "starting_structure": "a calculated one from the Materials Project"}, "values": {"band_gap_eV": 8.11, "gap_type": null, "least_direct_gap_eV": null, "band_gap_with_spin_orbit_eV": 8.11}, "ground_state": {"method": "r²SCAN", "program": "dft", "energy_above_hull_meV_per_atom": 0, "band_gap_eV": 6.55, "magnetic_order": "none"}, "notes_on_the_results": {"notes": ["Spin–orbit coupling doesn't change the gap in r²SCAN on this structure, and so is taken not to change HSE06's."], "on_the_method": {"known_error": "In our tests on 19 halides to which it gave over 6 eV, HSE06 was 2 eV narrower than the measured gap on average."}}, "run_times": {"this_property": ["HSE06 single point with band energies (76 atoms, 4 k-points, bands at 6 k-points): 69 s on 32 vCPUs (Intel Xeon).", "r²SCAN+SOC single point with band energies (76 atoms, 12 k-points, with a search for the band edges over many further k-points): 2.7 min on 16 vCPUs (Intel Xeon).", "Together these used 79 vCPU-minutes.", "Of these, the runs added for a study of the band edges with spin–orbit coupling (methods run: r²SCAN+SOC) used 43 vCPU-minutes.", "A calculation may also rest on runs that weren't added for it."]}}